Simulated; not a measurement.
{"formula": "Na3Sn2ClF6", "space_group": "R-3c", "property": "lattice thermal conductivity", "of": {"temperature_K": 600}, "method": {"name": "the phonons' Boltzmann equation with three-phonon, four-phonon and isotope scattering, and wave-like tunnelling between branches, on forces from r²SCAN", "program": "The DFT code, phono3py 4.13 and FourPhonon 1.3, with our own scripts for the force constants", "known_error": "In our tests near 300 K, some in PBEsol, crystals that were too anharmonic for this method or had imaginary modes came out at 0.3 to 4 times the measured value."}, "notes": ["The crystal is taken as perfectly ordered, and any mixing of its elements on one kind of site, as in a solid solution, would usually lower the conductivity, and greatly if their masses differ widely.", "An element's sites are numbered in the order in which the structure lists them.", "Wavevectors q are in the reciprocal axes of the conventional cell.", "The values leave out spin–orbit coupling.", "The remaining notes are on the crystal's structure and ground state.", "The gap of a halide in r²SCAN is typically 25 to 35% too narrow, by our tests."], "caution": "Some of these results are doubtful; see the notes after them.", "structure": {"cell": {"a": 5.722, "c": 42.993}, "sites": [["Na", "6b", 0, 0, 0], ["Na", "12c", 0, 0, 0.1844], ["Sn", "12c", 0, 0, 0.1081], ["Cl", "6a", 0, 0, 0.25], ["F", "36f", 0.0434, 0.418, 0.3069]], "relaxed_in": "r²SCAN", "starting_structure": "a calculated one from the Materials Cloud three-dimensional crystals database, as copied in the data set Massive Atomic Diversity"}, "values": {"conductivity_W_per_m_K": null}, "ground_state": {"method": "r²SCAN", "program": "dft", "energy_above_hull_meV_per_atom": 0, "magnetic_order": "none"}, "notes_on_the_results": {"notes": ["The conductivity isn't settled, since in displacements as large as thermal motion's at 600 K the cubic forces are 36.1% of the harmonic ones, and we trust force constants of the lattice at rest only up to 30%. The fitted force constants give no imaginary phonon.", "Its phonons' widths are on average 22.0% of their frequencies, counting none as over 100%, where we trust this perturbation theory only up to 8%. Without four-phonon scattering, whose calculated rates are unsure once they are so high, the mean width would be 14.1%. The solution itself came to 0.62 W/(m K), as a mean over directions. That and the figures below may be far off, and count as no values. In our tests, crystals that were too anharmonic mostly came out at 0.4 to 0.9 times their measured conductivities, but CuI at 4 times. The force constants were fitted to the forces in 58 randomly displaced supercells, with Born charges found by perturbation theory with r²SCAN.", "By direction, the solution came to 0.70 W/(m K) in the plane of a and b, and 0.44 along c.", "The heat capacity is 2.38 MJ/(m³ K). In displacements as large as classical thermal motion's, the cubic forces are 36% of the harmonic ones. The strongest bonds set that figure, which says little of a loosely held atom. Over all the modes, most of which carry little heat, the phonons' widths are on average 22.0% of their frequencies, and would be 14.1% without four-phonon scattering. Four-phonon collisions make 22% of the scattering of those that carry the heat.", "Half of the heat is carried by phonons below 34 cm⁻¹, and nine tenths below 195, in a spectrum that reaches 508 and whose widest gap runs from 307 to 391. Half is carried by free paths of over 2.2 nm, in modes that hold 1.1% of the heat capacity. Half is carried by phonons that are faster than 1.5 km/s, and half by those that live longer than 1.3 ps. These medians follow whichever modes still carry the heat, so more scattering can raise them.", "By frequency, in steps of 50 cm⁻¹ from zero, the shares of the heat are 68, 11, 9, 3, 2, 2, 0 and 0%, with 5% above 400. By branch, counted from the lowest at each wavevector, the first 6 carry 16, 19, 12, 7, 14 and 4%, and the other 66 together 29%.", "These are the 8 modes with the largest shares of the heat on this mesh of 243 wavevectors, each with its number of equivalent wavevectors, its frequency, speed and lifetime, and their joint share: branch 3 at q = (1/9, 0, 0), ×6, 25 cm⁻¹, 3.1 km/s, 3.7 ps, 7.4%; branch 2 at q = (1/9, 0, 0), ×6, 13 cm⁻¹, 1.7 km/s, 9.7 ps, 5.7%; branch 1 at q = (1/9, 0, 0), ×6, 13 cm⁻¹, 1.7 km/s, 6.1 ps, 3.4%; branch 5 at q = (0, 0, 1), a wave that triples the cell, ×2, 24 cm⁻¹, 2.9 km/s, 4.0 ps, 2.8%; branch 5 at q = (0, 1/9, 1), ×6, 32 cm⁻¹, 2.6 km/s, 2.0 ps, 2.5%; branch 5 at q = (1/9, 0, 1), ×6, 31 cm⁻¹, 2.5 km/s, 2.2 ps, 2.5%; branch 1 at q = (0, 1/9, 1), ×6, 18 cm⁻¹, 1.7 km/s, 4.1 ps, 2.1%; branch 1 at q = (1/9, 0, 1), ×6, 19 cm⁻¹, 1.7 km/s, 3.5 ps, 2.0%. The modes nearest Γ also stand for the longer waves that the mesh misses, so their shares, and those of the lowest frequencies, depend on the mesh. The four-phonon rates are sampled at random, so the lifetime and share of a mode that is scattered mostly that way can be far off.", "It would be 11% higher without four-phonon scattering, the same with one isotope of each element, and the same by relaxation times, which treat every collision as resisting the flow. Tunnelling between modes gives 65% of it, or 0.40 W/(m K), which is left out of the shares of the heat above. Our own correction for the longest sound waves, which phono3py's mesh samples poorly, gives 5% of the conductivity. In grains of 100 nm, whose walls scatter every phonon, it is 0.61 W/(m K), or 98% as much. That includes 0.40 W/(m K) of tunnelling, which was calculated again with the walls' scattering added to the modes' widths. Of the heat in those grains, tunnelling aside, half is carried below 36 cm⁻¹ and nine tenths below 204, and the lowest three branches carry 45%. With tunnelling, the conductivity within such a grain is 0.69 W/(m K) along a, 0.69 along b and 0.44 along c. Tunnelling isn't calculated again for the mean values without four-phonon scattering and with one isotope of each element, but is held at 0.40 W/(m K).", "By the fitted force constants, the lowest optical mode at Γ is 28 cm⁻¹, moving the atoms mostly perpendicular to c, with 56% of its kinetic energy on Sn, 28% on F and 16% on Na (10% on Na2); and the lowest mode of the waves that double the cell, at q = (0, 0, 3/2), is 19 cm⁻¹, moving the atoms mostly perpendicular to c, with 53% of its kinetic energy on Sn, 26% on F and 15% on Na (10% on Na2). Under 40 cm⁻¹ the fit can be off by tens of cm⁻¹, and can hide a weak instability. A mode can be low because its atoms are heavy, so these shares needn't show which atom is held most loosely.", "At 600 K its phonons are strongly damped. Heat then also shifts their frequencies, which is left out, and can change the value by a third or more.", "A separate calculation of its harmonic spectrum, by frozen waves, found no imaginary mode at its own wavevectors."]}, "run_times": {"this_property": ["Drawing of randomly displaced supercells: 2 s on 4 vCPUs (AMD EPYC).", "r²SCAN single point, 62 runs: from 8 s (72 atoms, 4 k-points) to 31 s (120 atoms, 6 k-points) on 16 vCPUs, summing to 17 min.", "r²SCAN DFPT permittivity and Born charges with their ground state (24 atoms, 32 k-points, further k-points of its own for the field's response): 22 s on 16 vCPUs (AMD EPYC).", "phono3py and FourPhonon, phonon Boltzmann transport with three-phonon scattering and randomly sampled four-phonon processes, after a fit of force constants to given forces (24 atoms, 243 three-phonon q-points): 5.2 min on 16 vCPUs (AMD EPYC).", "Together these used 5.9 vCPU-hours."]}}